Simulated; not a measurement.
{"formula": "Sr6AgIn3", "space_group": "P2_1/m", "property": "orbital make-up of the electronic states", "method": {"name": "r²SCAN, with Löwdin's projections of the states", "program": "our DFT code", "known_error": "In our tests on 61 crystals, our DFT code and VASP agreed within 0.05 eV on a centre and 1 point on a share nine times in ten, but another choice of orbitals often changes a share by 10 to 60% of itself, and typically moves a centre by 0.1 eV, or by 0.3 for an early metal's d and 0.7 for a metal's p."}, "notes": ["Our DFT code projects the states on free atoms' orbitals, made orthogonal by Löwdin's method, and our own script averages over energy, so counts and shares are approximate.", "A shell's centre is the mean energy of the middle 80% of its filled states, over all its element's atoms, and its marks are the means around their 10% and 90% points. Its count includes its share of the bonds, so a formally empty shell has one too.", "Energies are from the Fermi level, and states are counted down to −12 eV, or −17 for In 5s and In 5p. A shell may have gaps between its marks, so its centre is a mean and needn't be a level. Weight in a distant band can pull a mark far out, and the centre too.", "Densities of states are of both spins, and are converged to about 5%, except beside narrow peaks and in dips. Those at the Fermi level are averaged over about 0.1 eV, so beside a steep edge they take in its tail.", "The rest of the states lies in shells that aren't named, such as most elements' outer s, or in no orbital, as between the atoms. Most metals' empty p shells aren't projected on, so their neighbours' counts and shares take in part of that weight.", "The empty d shell of Sr is projected on for the shares, and not for the counts.", "The d shell of Sr is wide enough to take in part of the neighbours' states, so its weight at the Fermi level can be too high.", "These states are calculated without spin–orbit coupling, which would split In 5p."], "structure": {"cell": {"a": 10.093, "b": 5.691, "c": 13.339, "beta": 112.15}, "sites": [["Sr", "2e", 0.019, 0.25, 0.4151], ["Sr", "2e", 0.2542, 0.25, 0.9981], ["Sr", "2e", 0.3708, 0.25, 0.3628], ["Sr", "2e", 0.3713, 0.25, 0.6464], ["Sr", "2e", 0.6577, 0.25, 0.1676], ["Sr", "2e", 0.8296, 0.25, 0.8407], ["Ag", "2e", 0.5444, 0.25, 0.9044], ["In", "2e", 0.0737, 0.25, 0.7223], ["In", "2e", 0.7428, 0.25, 0.529], ["In", "2e", 0.98, 0.25, 0.1375]], "relaxed_in": "r²SCAN", "starting_structure": "a calculated one from the Alexandria database"}, "values": {"filled_shells": {"Ag 4d": {"electrons_per_atom": 9.9, "centre_eV": -4.86, "lower_mark_eV": -4.9, "upper_mark_eV": -4.7}, "In 5s": {"electrons_per_atom": 1.6, "centre_eV": -5.13, "lower_mark_eV": -6.4, "upper_mark_eV": -2.8}, "In 5p": {"electrons_per_atom": 3.1, "centre_eV": -1.17, "lower_mark_eV": -3.2, "upper_mark_eV": -0.3}}, "states_at_the_fermi_level_per_eV_per_atom": 0.37, "mean_states_per_eV_per_atom_in_ranges_from_the_fermi_level": {"−1.5 to 0 eV": 0.67, "−0.3 to 0 eV": 0.52, "0 to 0.3 eV": 0.45, "0 to 1.5 eV": 0.69}, "shares_at_the_fermi_level_percent": {"Sr 4d": 59, "In 5p": 20, "In 5s": 2, "Ag 4d": 1, "the rest": 17}, "states_at_the_fermi_level_per_eV_per_atom_of_its_element": {"Sr 4d": 0.36, "Ag 4d": 0.024, "In 5s": 0.03, "In 5p": 0.25}}, "ground_state": {"method": "r²SCAN", "program": "our DFT code", "energy_above_hull_meV_per_atom": 48, "magnetic_order": "none"}, "notes_on_the_results": {"notes": ["Within 1.5 eV of the Fermi level the density of states, per eV and atom and averaged over about 0.1 eV, is highest (1.01) at +1.40 eV. Within 1.5 eV of the Fermi level it is lowest (0.37) at the Fermi level."]}, "run_times": {"this_property": ["Our DFT code, r²SCAN single point with density of states, 2 runs (20 atoms, 72 k-points, 504-point k-mesh for the density of states): 2.8 to 3.0 min each on 16 vCPUs (Intel Xeon).", "Of these, the runs added for the analysis of the shells (methods run: r²SCAN) used 44 vCPU-minutes.", "Of these, the runs added for the analysis of the Fermi level (methods run: r²SCAN) used 49 vCPU-minutes.", "A calculation may also rest on runs that weren't added for it."]}}